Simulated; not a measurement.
{"formula": "AgCu7F12", "space_group": "R-3", "property": "orbital make-up of the electronic states", "method": {"name": "r²SCAN+U (U = 3 eV on Cu), with Löwdin's projections of the states", "program": "our DFT code", "known_error": "In our tests on eleven compounds of Cr to Ni, VASP's U, which acts on other orbitals than our DFT code's, gave the d states 1 to 9 points more of the valence edge, in one made the lowest empty state another band's, and moved the d states' centre up by up to 0.4 eV and the anion's p down by up to 0.6 in the five where those were compared, while another choice of orbitals often changes a share by 10 to 60% of itself."}, "notes": ["Our DFT code projects the states on free atoms' orbitals, made orthogonal by Löwdin's method, and our own script averages over energy, so counts and shares are approximate.", "A shell's centre is the mean energy of the middle 80% of its filled states, over all its element's atoms, and its marks are the means around their 10% and 90% points. Its count includes its share of the bonds, so a formally empty shell has one too.", "What a shell has below the lowest energy that is counted, as in the 2s bands of N, O and F, is left out, so its count can be short.", "Energies are from the Fermi level, and states are counted down to −12 eV. A shell may have gaps between its marks, so its centre is a mean and needn't be a level. Weight in a distant band can pull a mark far out, and the centre too.", "The U lowers the filled states of the shell that it acts on and raises the empty ones, so these figures depend on its size.", "Densities of states are of both spins, and are converged to about 5%, except beside narrow peaks and in dips. Those at the Fermi level are averaged over about 0.1 eV, so beside a steep edge they take in its tail.", "The rest of the states lies in shells that aren't named, such as most elements' outer s, or in no orbital, as between the atoms. Most metals' empty p shells aren't projected on, so their neighbours' counts and shares take in part of that weight.", "The remaining notes are on the crystal's structure and ground state.", "r²SCAN+U can choose the wrong magnetic order, or give one to a crystal that really has none.", "With a U, an order of the d orbitals can distort a crystal far more than it really does."], "caution": "The crystal's structure or ground state is in some doubt; see the notes after the results.", "values": {"filled_shells": {"Ag 4d": {"electrons_per_atom": 10.0, "centre_eV": -2.95, "lower_mark_eV": -4.1, "upper_mark_eV": -2.5}, "Cu 3d": {"electrons_per_atom": 9.5, "centre_eV": -3.46, "lower_mark_eV": -6.5, "upper_mark_eV": -1.4}, "F 2p": {"electrons_per_atom": 5.7, "centre_eV": -6.1, "lower_mark_eV": -7.7, "upper_mark_eV": -3.5}}, "states_at_the_fermi_level_per_eV_per_atom": 0.53, "mean_states_per_eV_per_atom_in_ranges_from_the_fermi_level": {"−1.5 to 0 eV": 0.25, "−0.3 to 0 eV": 0.34, "0 to 0.3 eV": 0.31, "0 to 1.5 eV": 0.14}, "shares_at_the_fermi_level_percent": {"Cu 3d": 82, "F 2p": 15, "the rest": 3}, "states_at_the_fermi_level_per_eV_per_atom_of_its_element": {"Ag 4d": 0.017, "Cu 3d": 1.24, "F 2p": 0.13}}, "structure": {"cell": {"a": 11.089, "c": 6.565}, "sites": [["Ag", "3a", 0, 0, 0], ["Cu", "3b", 0, 0, 0.5], ["Cu", "9d", 0.5, 0, 0.5], ["Cu", "9e", 0.5, 0, 0], ["F", "18f", 0.0265, 0.1941, 0.6499], ["F", "18f", 0.0298, 0.2357, 0.1122]], "relaxed_in": "r²SCAN+U (U = 3 eV on Cu)", "starting_structure": "a calculated one from the Alexandria database"}, "ground_state": {"method": "r²SCAN+U", "program": "our DFT code", "energy_above_hull_meV_per_atom": 95, "magnetic_order": "ferromagnetic"}, "notes_on_the_results": {"notes": ["Within 1.5 eV of the Fermi level the density of states, per eV and atom and averaged over about 0.1 eV, is highest (1.39) at the lower end of that range. Unaveraged, it is under 0.002, as in a gap or a very light band, from about −0.78 to −0.33 eV.", "The remaining notes are on the crystal's structure and ground state.", "The crystal's relaxation began in space group Im-3 with 20 atoms in the primitive cell, and didn't keep that symmetry.", "The lowest calculated mixture of competing phases rests on the fitted energy of Cu, with which that metal's compounds are usually off by 0.1 eV for each of its atoms, and seldom by over 0.3. Alloys and other metal-rich compounds of Cu are left out in r²SCAN+U, and one of them might lower the mixture.", "The electrons with a U may settle in several states, and this is the lowest that a search found in this cell.", "The ground state's Fermi level lies about 0.3 eV above a gap of about 0.5 eV, with 2 electrons between them for every 20 atoms.", "The crystal comes out as a metal with its U, which suits insulators: a U favours moments, and an order of charges or orbitals that would open a gap can be missed."]}, "run_times": {"this_property": ["Our DFT code, r²SCAN+U single point with density of states (20 atoms, 7×7×7 k-mesh, 12×12×12 k-mesh for the density of states, spin-polarised): 8.1 min on 16 vCPUs (AMD EPYC)."]}}